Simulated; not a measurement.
{"formula": "Ba4InO", "space_group": "Cmcm", "property": "phonon-limited electrical resistivity", "method": {"name": "An attempt at harmonic phonons and their coupling to the electrons by linear response in r²SCAN, without spin–orbit coupling", "program": "dft", "known_error": "In our tests, several metals that have been made had an imaginary phonon in PBEsol, and of the 48 that didn't, three had one in r²SCAN."}, "notes": ["The run wasn't on the structure given, but on the one to which it relaxes again in r²SCAN without dispersion forces or moments.", "The remaining notes are on the crystal's structure and ground state.", "r²SCAN+rVV10 can give a metal moments that are too large, or that the real one lacks, and can choose the wrong order."], "caution": "The crystal's structure or ground state is in some doubt; see the notes after the results.", "values": {"resistivity_300K_microohm_cm": null}, "structure": {"cell": {"a": 5.581, "b": 20.223, "c": 7.759}, "sites": [["Ba", "4a", 0, 0, 0], ["Ba", "4c", 0, 0.4165, 0.25], ["Ba", "8f", 0, 0.1831, 0.0014], ["In", "4c", 0, 0.605, 0.25], ["O", "4c", 0, 0.9062, 0.25]], "relaxed_in": "r²SCAN+rVV10", "starting_structure": "a calculated one from the Alexandria database"}, "ground_state": {"method": "r²SCAN+rVV10", "program": "dft", "energy_above_hull_meV_per_atom": 27, "magnetic_order": "ferromagnetic", "kind_of_order_is_decided_in_this_method": false}, "notes_on_the_results": {"notes": ["No value is given. The ground state has moments, which a run in PBEsol didn't keep, and this calculation is of the crystal without them.", "Its phonons are real at the calculated wavevectors but come out imaginary between them, as they do in a crystal that is nearly unstable, or on a mesh that is too coarse. One such is 3.2i meV, which may be a real instability or the interpolation's fault. There were 2 runs, in which the phonons' mesh, the k-points and the Fermi surface's mesh stood for supercells of the following widths. At 13, 27 and 81 Å, some phonons came out imaginary between the calculated wavevectors. At 16, 31 and 94 Å, the same happened. No larger mesh was tried, by our limits on a calculation's memory and time.", "The remaining notes are on the crystal's structure and ground state.", "The magnetic order is undecided, since a rougher run with opposed spins, which are slight within the atomic spheres, ended near or below parallel spins and wasn't followed up."]}, "run_times": {"this_property": ["r²SCAN single point (12 atoms, 24 k-points): 15 s on 4 vCPUs (Intel Xeon).", "r²SCAN relaxation, 2 runs (12 atoms): 18 s (216 k-points, 3 steps) and 22 s (120 k-points, 7 steps) on 16 vCPUs (Intel Xeon).", "r²SCAN DFPT electron–phonon coupling with its ground state, Boltzmann resistivity and Eliashberg equations, completed despite an imaginary phonon, 2 runs (12 atoms, 48 k-points, 6-point q-mesh, 1,296-point fine k- and q-mesh): 42 to 49 min each on 60 vCPUs (Intel Xeon).", "Together these used 91 vCPU-hours."]}}